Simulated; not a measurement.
{"formula": "HfZrO4", "space_group": "P-1", "property": "point defect", "of": {"defect": "interstitial O"}, "method": {"name": "r²SCAN supercell at one k-point, searched from several starting structures in PBEsol, relaxed in VASP, given its energies by single points in our DFT code, corrected for its size, and set against HSE06's band edges, with VASP's changes of energy in a larger supercell of 144 atoms", "program": "VASP 6.6.1 for the supercells' structures, with our DFT code for their energies, our DFT code for the band edges and the permittivity, and pydefect 0.10.1 for the correction", "known_error": "This sort of defect wasn't checked systematically, but donors' levels deeper than 0.1 eV were 0.4 eV from measured ones on average, and anion vacancies' 0.6 eV; formation energies were 0.5 eV off for Schottky and Frenkel pairs, nearly all in halides, and a like calculation of neutral oxygen vacancies was 0.8 eV off; those tests had no larger supercell. All those tests but the oxygen vacancies' had VASP's energies for the supercells, and not our DFT code's. The cells weren't relaxed again in our DFT code, which would usually change the energies only slightly. A capture's relaxation and emission peak are more sensitive to that."}, "notes": ["Charges from +2 to −2 were calculated, in a supercell of 72 atoms whose images lie 9.5 Å apart. There, at one mean-value k-point, away from Γ, VASP relaxed 47 defect structures with PBEsol, and then, with r²SCAN, the best at each charge that the defect held. A relaxation stops, often at its first step in the second functional, once it is predicted to gain under 4 meV more in the first or 8 meV in the second, and that gain is counted. One that runs out of steps may have up to 50 meV left. The size correction (after Kumagai and Oba) uses a static permittivity of 16 to 21 by axis.", "Each charge's spin was chosen in PBEsol, at a k-point that splits degenerate levels, so a higher one may be the true one. Only its likeliest places were calculated, so a lower one may have been missed. Only the nearest neighbours are listed, so longer bonds may be left out. HSE06 often makes so wide a gap too narrow, by a few tenths of an eV or, in the widest, by over 2 eV, so levels may lie further from one edge or both than is given, and one just inside the true gap may be missed. The edges' error also passes into the formation energies of charged states, and of those with a shallow or localised carrier.", "The remaining notes are on the crystal's structure and ground state.", "The gap in r²SCAN is typically 20 to 30% too narrow, by our tests."], "structure": {"cell": {"a": 5.134, "b": 5.204, "c": 5.313, "alpha": 89.89, "beta": 80.57, "gamma": 89.85}, "sites": [["Hf", "2i", 0.223, 0.4588, 0.2084], ["Zr", "2i", 0.2246, 0.0427, 0.7095], ["O", "2i", 0.0505, 0.7553, 0.9783], ["O", "2i", 0.052, 0.7404, 0.4781], ["O", "2i", 0.429, 0.1673, 0.3436], ["O", "2i", 0.4319, 0.3343, 0.8448]], "relaxed_in": "r²SCAN", "starting_structure": "an ordered model of a disordered alloy, made by putting other elements into a structure from the Materials Project or the Crystallography Open Database and relaxing it with the learned potential PET-OMat"}, "values": {"host_band_gap_eV": 5.38, "stable_charges": [2, 1, 0, -2], "transition_levels": [{"charges": "+2/+1", "above_valence_band_eV": 0.76, "below_conduction_band_eV": 4.61}, {"charges": "+1/0", "above_valence_band_eV": 1.01, "below_conduction_band_eV": 4.36}, {"charges": "0/-2", "above_valence_band_eV": 2.37, "below_conduction_band_eV": 3.01}], "formation_energy_with_fermi_level_at_valence_band_top_eV": {"+2": 0.89, "+1": 1.65, "0": 2.66, "-1": 5.35, "-2": 7.4}, "formation_energy_with_fermi_level_in_mid_gap_eV": 2.02, "growth_for_these_energies": {"favours_the_defect": "most", "chemical_potentials_from_elements_at_0_K_eV": {"O": -1.1}, "in_equilibrium_with": ["O₂ gas at 1000 K and 1 bar"]}, "opposite_growth": {"chemical_potentials_from_elements_at_0_K_eV": {"O": -5.42}, "in_equilibrium_with": ["solid HfO₂ from the Materials Project", "solid ZrO (structure by analogy)"], "adds_to_formation_energy_eV": 4.31}, "unpaired_electrons": {"+2": 0, "+1": 1, "0": 0, "-2": 0}, "capture_of_a_carrier": {"charge_before": 0, "captures": "electron", "zero_phonon_line_eV": 2.69, "relaxation_energy_eV": null, "mean_phonon_energy_meV": null, "huang_rhys_factor": null, "classical_barrier_to_nonradiative_capture_eV": null, "emission_peak_if_radiative_eV": null, "emission_width_at_300_K_eV": null}}, "ground_state": {"method": "r²SCAN", "program": "our DFT code", "energy_above_hull_meV_per_atom": 0, "magnetic_order": "none"}, "notes_on_the_results": {"notes": ["Aligned by the mean electrostatic potential, HSE06's valence-band top lies 0.69 eV below r²SCAN's, and its conduction-band bottom 0.40 eV above r²SCAN's, whose gap is 4.29 eV with the supercell's settings. These values leave out spin–orbit coupling, which hardly changes the ground state's gap. Unless it is said below, a deep level stays put while those edges move, so its depth changes by that edge's shift.", "The formation energies and levels are from single points in our DFT code with r²SCAN, at the same k-point, on the structures that VASP relaxed: the perfect cell's and the defect's at charges of +2, +1, 0, −1 and −2. The elements' energies are our DFT code's too, as the chemical potentials are. The structures, the spins, the orbitals that decide which states count, the changes in the larger supercell and the relaxation that follows a capture are VASP's. So are r²SCAN's own gap and band edges above, and the energy by which the perfect crystal traps a carrier, which therefore compares only roughly with the energies here.", "With r²SCAN, VASP also relaxed the states that are stable or nearly so in a larger supercell, of 144 atoms whose images lie 12.4 Å apart, and corrected them likewise. That changed their energies by +0.05 eV at +2, +0.04 eV at +1, 0.00 eV at 0, −0.01 eV at −1 and −0.07 eV at −2. The results include those changes, while the structures, the relaxation that follows a capture and any other state's energy are the first cell's. Counting from the valence-band top, the first cell alone gave (+2/+1) at 0.78 eV; (+1/0) at 1.05 eV; (0/−2) at 2.41 eV.", "The level (0/−2) takes more than one electron at once (negative U), and there the charge −1 lies 0.32 eV higher.", "At a charge of −2, it has 1 Hf at 2.11 Å, 2 Zr at 2.11 to 2.23 Å and 4 O at 2.33 to 2.57 Å, and one O atom has moved 0.9 Å away from it. At a charge of 0, it has 1 O at 1.51 Å, and one O atom has moved 0.8 Å away from it. At a charge of +1, with one unpaired electron and 69% of the atoms' spin on two O, it has 1 O at 1.44 Å. At a charge of +2, it has 2 O at 1.48 to 1.55 Å.", "From its element at 0 K, whatever else that would form, it costs 1.10 eV less.", "At a charge of 0 the defect can capture an electron from the conduction-band bottom, which frees 2.69 eV. The energy that the atoms then give to phonons is uncertain, since before they move the captured carrier may lie partly in a band, so it isn't given, and nor is what follows from it. Any error in HSE06's gap passes into these energies. This capture is at the level (0/−1), 2.69 eV above the valence-band top and 2.69 eV below the conduction-band bottom. That isn't among the levels above, since the state at a charge of −1 misses being stable by 0.32 eV where it comes nearest. In that state, with one unpaired electron and 88% of the atoms' spin on two O, it has 2 O at 1.96 to 2.35 Å, 1 Hf at 2.11 Å and 2 Zr at 2.21 to 2.26 Å, and one O atom has moved 1.0 Å away from it. The electron is taken from its band's edge, though by this method it first traps itself in this crystal, by 0.17 eV, which would lower the zero-phonon line by as much.", "O₂ is taken as no richer than at 1000 K and 1 bar, and all else is at 0 K. With the Fermi level less than 1.68 eV below the conduction-band bottom its energy is below zero, so it would form until it had pushed the Fermi level back."]}, "run_times": {"this_property": ["Our DFT code, r²SCAN single point, 7 runs: from 6 s (12 atoms, 72 k-points) to 87 s (73 atoms, 1 k-point, spin-polarised, charged cell) on 4 vCPUs, summing to 6.2 min.", "Our DFT code, HSE06 single point with band energies (12 atoms, 48 k-points, bands at 5 k-points): 41 s on 16 vCPUs (AMD EPYC).", "Our DFT code, r²SCAN single point with band energies (12 atoms, 160 k-points, bands at 4 k-points): 9 s on 4 vCPUs (AMD EPYC).", "Our DFT code, r²SCAN DFPT Γ-point phonons, permittivity and Born charges with their ground state (12 atoms, 72 k-points, further k-points of its own for the field's response): 25 s on 16 vCPUs (AMD EPYC).", "pydefect, finite-size charge corrections, 42 runs: 2 to 3 s each on 4 vCPUs, summing to 90 s.", "Its runs, timed or not, include those on the perfect crystal, and any on an element, but not those behind its hull of competing phases."]}}